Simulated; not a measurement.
{"formula": "La2Pd4CuP3", "space_group": "P-4m2", "property": "orbital make-up of the electronic states", "method": {"name": "r²SCAN, with Löwdin's projections of the states", "program": "our DFT code", "known_error": "In our tests on 61 crystals, our DFT code and VASP agreed within 0.05 eV on a centre and 1 point on a share nine times in ten, but another choice of orbitals often changes a share by 10 to 60% of itself, and typically moves a centre by 0.1 eV, or by 0.3 for an early metal's d and 0.7 for a metal's p."}, "notes": ["Our DFT code projects the states on free atoms' orbitals, made orthogonal by Löwdin's method, and our own script averages over energy, so counts and shares are approximate.", "A shell's centre is the mean energy of the middle 80% of its filled states, over all its element's atoms, and its marks are the means around their 10% and 90% points. Its count includes its share of the bonds, so a formally empty shell has one too.", "Energies are from the Fermi level, and states are counted down to −12 eV, or −17 for La 5d and P 3p. A shell may have gaps between its marks, so its centre is a mean and needn't be a level. Weight in a distant band can pull a mark far out, and the centre too.", "Densities of states are of both spins, and are converged to about 5%, except beside narrow peaks and in dips. Those at the Fermi level are averaged over about 0.1 eV, so beside a steep edge they take in its tail.", "The rest of the states lies in shells that aren't named, such as most elements' outer s, or in no orbital, as between the atoms. Most metals' empty p shells aren't projected on, so their neighbours' counts and shares take in part of that weight.", "The d shell of La is wide enough to take in part of the neighbours' states, so its weight in the filled states and at the Fermi level can be too high.", "The f shell of La is empty in the free atom, so its count is mixed in from other states, and its weight in the filled states and at the Fermi level depends much on the projection."], "values": {"filled_shells": {"La 5d": {"electrons_per_atom": 2.2, "centre_eV": -2.86, "lower_mark_eV": null, "upper_mark_eV": -0.4}, "La 4f": {"electrons_per_atom": 0.2, "centre_eV": -2.23, "lower_mark_eV": -5.5, "upper_mark_eV": -0.3}, "Pd 4d": {"electrons_per_atom": 9.2, "centre_eV": -3.68, "lower_mark_eV": -5.5, "upper_mark_eV": -1.5}, "Cu 3d": {"electrons_per_atom": 9.8, "centre_eV": -2.77, "lower_mark_eV": -4.4, "upper_mark_eV": -1.6}, "P 3p": {"electrons_per_atom": 3.7, "centre_eV": -3.92, "lower_mark_eV": -6.0, "upper_mark_eV": -0.7}}, "states_at_the_fermi_level_per_eV_per_atom": 0.36, "mean_states_per_eV_per_atom_in_ranges_from_the_fermi_level": {"−1.5 to 0 eV": 0.58, "−0.3 to 0 eV": 0.47, "0 to 0.3 eV": 0.36, "0 to 1.5 eV": 0.35}, "shares_at_the_fermi_level_percent": {"P 3p": 29, "Pd 4d": 29, "La 5d": 23, "La 4f": 5, "Cu 3d": 3, "the rest": 12}, "states_at_the_fermi_level_per_eV_per_atom_of_its_element": {"La 5d": 0.41, "La 4f": 0.083, "Pd 4d": 0.26, "Cu 3d": 0.09, "P 3p": 0.35}}, "structure": {"cell": {"a": 4.276, "c": 9.773}, "sites": [["La", "2g", 0, 0.5, 0.2489], ["Pd", "1a", 0, 0, 0], ["Pd", "1b", 0.5, 0.5, 0], ["Pd", "2g", 0, 0.5, 0.6205], ["Cu", "1c", 0.5, 0.5, 0.5], ["P", "1d", 0, 0, 0.5], ["P", "2g", 0, 0.5, 0.8651]], "relaxed_in": "r²SCAN", "starting_structure": "a calculated one from the Alexandria database"}, "ground_state": {"method": "r²SCAN", "program": "our DFT code", "energy_above_hull_meV_per_atom": 86, "magnetic_order": "none"}, "notes_on_the_results": {"notes": ["Part of La 5d lies far down, among the s bands, which pull its lower mark down to −8.0 eV, so that isn't given as a value.", "Within 1.5 eV of the Fermi level the density of states, per eV and atom and averaged over about 0.1 eV, is highest (0.69) at −0.70 eV. Within 1.5 eV of the Fermi level it is lowest (0.27) at the upper end of that range."]}, "run_times": {"this_property": ["Our DFT code, r²SCAN single point with density of states (10 atoms, 256 k-points, 1,575-point k-mesh for the density of states): 41 s on 16 vCPUs (AMD EPYC)."]}}